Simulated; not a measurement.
{"formula": "Mg10Si3O14(OH)4", "space_group": "Pnnm", "property": "the elastic constants, and the bulk, shear and Young's moduli", "method": {"name": "small strains, starting from the crystal as relaxed in optB88-vdW", "program": "VASP 6.6.1", "run_in": "optB88-vdW", "as_run": ["VASP strained the relaxed crystal, in optB88-vdW."], "in_general": "The cell is strained slightly along each independent direction, its atoms are relaxed, and the elastic constants are read from the stresses, in the ground state's own method and magnetic order. The moduli are Hill's means for a dense polycrystal at 0 K. They say how a perfect crystal gives at first, and nothing of when it yields or breaks. Our DFT code, VASP or ABINIT gives the forces and stresses, and our own scripts fit the constants to them. Outside our DFT code they also relax the atoms, and they correct VASP's stress for its cutoff."}, "notes": ["VASP strained the relaxed crystal, in optB88-vdW."], "values": {"bulk_modulus_in_GPa": 143, "shear_modulus_in_GPa": 93, "Young's_modulus_in_GPa": 229}, "structure": {"cell": {"a": 5.133, "b": 14.059, "c": 8.776}, "sites": [["Mg", "4e", 0, 0, 0.3416], ["Mg", "4f", 0, 0.5, 0.3217], ["Mg", "4g", 0.3315, 0.1741, 0], ["Mg", "8h", 0.1584, 0.8232, 0.1761], ["H", "8h", 0.0783, 0.1907, 0.3976], ["Si", "2a", 0, 0, 0], ["Si", "4g", 0.0143, 0.3764, 0], ["O", "4g", 0.0075, 0.2584, 0], ["O", "4g", 0.2943, 0.5859, 0], ["O", "4g", 0.3055, 0.9207, 0], ["O", "8h", 0.0181, 0.2472, 0.3413], ["O", "8h", 0.1449, 0.0735, 0.1456], ["O", "8h", 0.1682, 0.4137, 0.1569]], "relaxed_in": "optB88-vdW", "starting_structure": "a published one from the Crystallography Open Database, whose coordinates are uncertain"}, "notes_on_the_results": {"notes": ["Elastic constants in GPa (atoms relaxed under strains of about 1%, x along a and y in the plane of a and b): C₁₁ = 265, C₁₂ = 64.7, C₁₃ = 90.5, C₂₂ = 294, C₂₃ = 71.7, C₃₃ = 272, C₄₄ = 86.6, C₅₅ = 93.4, C₆₆ = 85.8.", "A polycrystal, by Hill's mean: bulk modulus 143 GPa, shear modulus 92.9 GPa, Young's modulus 229 GPa, Poisson's ratio 0.23."]}, "run_times": {"this_calculation": ["The learned potential PET-OMat, finite-difference Hessian to precondition DFT's relaxation, 7 runs (70 atoms): 18 to 39 s each on 4 vCPUs (AMD EPYC), summing to 3.8 min.", "VASP, optB88-vdW relaxation in a fixed cell for the elastic constants, 7 runs (70 atoms, 30 k-points): from 15 min (2 steps) to 39 min (5 steps) on 32 vCPUs, summing to 2.8 h.", "Together these used 89 vCPU-hours."]}}